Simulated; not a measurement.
{"formula": "InGaTiF6", "space_group": "C2", "property": "relaxed structure and formation energy", "method": {"name": "r²SCAN+U (U = 1.4 eV on Ti)", "program": "dft", "known_error": "On oxides and halides with a U in our tests, it missed measured formation enthalpies by 0.03 eV per atom and volumes by 1% on average. Its competing phases and elements may have used any of our builds. Put on one zero, their energies agreed within 0.13 meV per atom in nine of ten, but about one magnetic run in fifty ended in another state."}, "notes": ["The hull is built from a list of measured and predicted phases of these elements, in the same method. Most of those were relaxed by a learned potential and then loosely by DFT, which in a few left the potential's cell as it was.", "The energies of the metals with a U, and of O₂, F₂ and Cl₂, each have a shift that is fitted to measured formation enthalpies.", "In our tests on fluorides of Cr and Co, the method favoured the metal's higher valence by about 0.2 eV per metal atom, which bears on the energy above the hull.", "A label such as F1 counts that element's sites, in the structure's order.", "Our list of phases has no other structure of this formula, so none was compared.", "In our tests on five chlorides and bromides, the gap in r²SCAN with a U was up to 1.5 eV too narrow. We have tested no fluoride, whose gap may be several eV too narrow."], "caution": "Some of these results are doubtful; see the notes after them.", "values": {"formation_energy_eV_per_atom": -2.783, "energy_above_hull_meV_per_atom": 150, "band_gap_eV": 2.15, "gap_is_direct": false, "least_direct_gap_eV": 2.26, "density_g_per_cm3": 3.35, "volume_Å3_per_atom": 19.06, "magnetic_order": "none", "dimensions_of_bonding": 2, "is_polar": true, "nearest_neighbours_Å": {"Ti–F": 1.86, "Ga–F": 2.1, "In–F": 2.36}, "neighbours": {"In": "2 F at 2.36 Å (89° apart) [2 more F at 3.07 Å]", "Ga": "4 F (2 at 2.10 and 2 at 2.42 Å, the nearest two 79° apart) [GaF₄, all to one side, with angles of 79, 83, 84 and 162°]", "Ti": "6 F (2 at 1.86, 2 at 1.88 and 2 at 1.90 Å) [TiF₆ octahedron]", "F1": "1 Ti at 1.88 Å and 1 In at 2.36 Å (Ti–F–In 135°)", "F2": "1 Ti at 1.86 Å and 1 Ga at 2.42 Å (Ti–F–Ga 144°)", "F3": "1 Ti at 1.90 Å and 1 Ga at 2.10 Å (Ti–F–Ga 131°)"}, "shortest_distances_of_other_pairs_Å": {"Ga–Ti": 3.64, "In–Ti": 3.92}, "lowest_mixture_of_other_formulas": [{"formula": "GaF3", "space_group": "R-3c", "share_of_atoms": 0.444, "formation_energy_eV_per_atom": -2.918, "structure_is_from": "the Materials Project"}, {"formula": "TiF3", "space_group": "C2/c", "share_of_atoms": 0.444, "formation_energy_eV_per_atom": -3.682, "structure_is_from": "the Materials Project"}, {"formula": "In", "share_of_atoms": 0.111}], "energy_above_that_mixture_meV_per_atom": 150}, "structure": {"cell": {"a": 4.931, "b": 14.258, "c": 4.927, "beta": 97.97}, "sites": [["In", "2a", 0, 0, 0], ["Ga", "2b", 0, 0.6685, 0.5], ["Ti", "2a", 0, 0.286, 0], ["F", "4c", 0.1837, 0.3815, 0.8355], ["F", "4c", 0.18, 0.1943, 0.8232], ["F", "4c", 0.2106, 0.782, 0.7038]], "relaxed_in": "r²SCAN+U (U = 1.4 eV on Ti)", "before_relaxation": {"source": "a calculated one from the Alexandria database", "space_group": "C2", "cell": {"a": 5.688, "b": 12.341, "c": 4.91, "beta": 93.35}, "sites": [["In", "2a", 0, 0, 0], ["Ga", "2b", 0, 0.6868, 0.5], ["Ti", "2a", 0, 0.3088, 0], ["F", "4c", 0.1244, 0.4165, 0.7819], ["F", "4c", 0.1359, 0.1983, 0.7886], ["F", "4c", 0.2109, 0.81, 0.7717]]}}, "notes_on_the_results": {"notes": ["DFT reaches this structure both by itself and after a learned potential has taken the relaxation's first steps. No distortion of lower symmetry was looked for, except any that an order of spins or orbitals brings, so the crystal may be unstable against one.", "The crystal's relaxation moved far from the starting structure.", "Through its 4 F, Ga shares corners with 4 Ti. Through its 6 F, Ti shares corners with 4 Ga. That count leaves out In.", "The strongest bonds, judged by their lengths, form layers, and the shortest contact between those is In–F at 3.07 Å.", "The formation energy is relative to tetragonal In, α-Ga, Ti's fitted energy and F₂'s fitted energy.", "No moments survive from a start with parallel spins.", "Occupations of the d shells' natural orbitals, out of 1 for each spin, with U = 1.4 eV on Ti: Ti, 0.26, 0.25, 0.16, 0.15 × 2 in both spins.", "The band gap is indirect, from Γ to a point near k = (0.45, 0, −0.53). The least direct gap lies at Γ. Here k is in the reciprocal axes of the conventional cell."]}, "run_times": {"relaxation_and_ground_state": ["The learned potential PET-MAD, first guess at the structure, which DFT may not use (9 atoms): 12 s on 4 vCPUs (AMD EPYC).", "r²SCAN+U single point, 2 runs (9 atoms, spin-polarised): 16 s (64 k-points) and 17 s (60 k-points) on 4 vCPUs.", "r²SCAN+U relaxation, 3 runs (9 atoms): from 17 s (32 k-points, 5 steps) to 46 s (60 k-points, 11 steps) on 4 vCPUs, summing to 85 s.", "r²SCAN+U relaxation (9 atoms, 240 k-points, 2 steps): 13 s on 16 vCPUs (AMD EPYC).", "r²SCAN+U single point with band energies (9 atoms, 240 k-points, bands at 126 k-points): 13 s on 16 vCPUs (AMD EPYC).", "r²SCAN+U single point with band energies, 2 runs (9 atoms, 240 k-points): 24 s (bands at 10 k-points) and 27 s (bands at 15 k-points) on 4 vCPUs (Intel Xeon).", "Together these used 19 vCPU-minutes."]}}